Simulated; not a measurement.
{"material": "amorphous B₅₁Si₄₉ oxynitride with 22% N", "family": "silicate glasses and oxynitrides", "design": {"base": "Si", "second": "B", "second_percent": 51, "third": null, "third_percent": 0, "fourth": null, "fourth_percent": 0, "nitrogen": 22}, "nominal_atomic_percent": {"B": 19.83, "N": 13.45, "O": 47.67, "Si": 19.05}, "method": "One cell of this glass, which learned potentials quenched from the melt and DFT then relaxed. One cell's values scatter about the glass's. Springs kept the hot anions from pairing. So fast a quench leaves more disorder than a real glass has, and the composition may really crystallise or unmix. VASP then calculated the cells in r²SCAN+rVV10 at one k-point, without spin. A cell counts as relaxed if no force is over 0.15 eV/Å. A learned potential proposes how the ions follow a strain or a field, and directions in which it slides are pinned. That can leave one cell's modulus a fifth too high. The moduli are Voigt's averages, an upper bound. Neighbours are counted within 1.32 times the cation's usual distance to its three nearest anions, and their means are over the cations. The mean bond length averages each kind of bond's median. The formation energy is from the elements' crystals and molecules, whose runs had their own cutoff and k-meshes, with no correction. The electrons' responses are plain r²SCAN's. The spectrum is of independent electrons on a finer mesh, with the empty bands raised by HSE06's shift. Tauc's line is fitted where α is 30,000 to 100,000 per cm, and no gap is given where it ends well below the cells' lowest transitions. The index is at 633 nm, from ε∞ in a finite field, with that spectrum's dispersion.", "check_against_measurements": {"summary": "Against measurements on dense films and bulk glasses of oxides and oxynitrides, this method's mean error, and its root-mean-square error in a change, were: density 1% low and 5% (45 cases); Young's modulus 18% low and 21% (29 cases); index 1% high and 3% (34 cases); dielectric constant κ 3% low and 37% (76 cases); Tauc gap 13% low and 23% (31 cases, and 1 with no value). Over amorphous materials of all sorts, they were 1% high and 2% for 50 bond lengths, and 1% high and 13% for 53 coordination numbers. No formation energy or thermal conductivity was compared.", "properties": {"density": {"bar": "met", "least_change_taken_as_resolved": "12%"}, "Young's modulus": {"bar": "missed, with an error in a change of 21% (23% among films), against a bar of 11% and 64% for predicting no change", "least_change_taken_as_resolved": "26%"}, "refractive index": {"bar": "missed, with an error in a change of 4.1% among films, against a bar of 3.5% and 19% for predicting no change", "least_change_taken_as_resolved": "7%"}, "dielectric constant κ": {"bar": "missed, with an error in a change of 37% (45% among films), against a bar of 15% and 90% for predicting no change", "least_change_taken_as_resolved": "57%"}, "Tauc gap": {"bar": "missed, with an error in a change of 23%, against a bar of 9% and 39% for predicting no change", "least_change_taken_as_resolved": "26%"}, "mean bond length": {"bar": "missed, with an error in a change of 2.7% among films, against a bar of 2% and 22% for predicting no change", "least_change_taken_as_resolved": "4%"}, "mean coordination number": {"bar": "missed, with an error in a change of 13% (15% among films), against a bar of 10% and 69% for predicting no change", "least_change_taken_as_resolved": "17%"}}}, "caution": "Some of these results are doubtful; see the notes after them.", "atoms_in_the_cell": {"B": 20, "N": 14, "O": 49, "Si": 20}, "density_g_per_cm3": 2.241, "youngs_modulus_gpa": 79.506, "mean_coordination": 3.5, "mean_bond_length_angstrom": 1.542, "formation_energy_ev_per_atom": -2.31, "bulk_modulus_gpa": 58.489, "shear_modulus_gpa": 31.217, "failures": [], "structure_from_the_learned_potential": {"cubic_cell_side_angstrom": 10.933, "positions_angstrom": {"B": [[6.864, 5.784, 7.498], [10.349, 7.261, 6.162], [1.926, 8.937, 10.067], [4.302, 2.484, 10.928], [8.016, 7.057, 5.861], [8.555, 2.073, 2.125], [1.298, 7.405, 2.717], [10.645, 1.452, 7.344], [6.299, 6.684, 9.848], [9.915, 0.242, 8.816], [1.602, 0.94, 2.583], [5.369, 8.522, 8.702], [3.689, 0.542, 1.382], [3.557, 1.962, 6.915], [10.71, 6.545, 1.793], [10.231, 9.109, 2.004], [4.111, 7.598, 10.766], [1.224, 6.704, 7.572], [9.214, 10.854, 3.216], [6.048, 10.57, 0.697]], "N": [[0.424, 0.668, 8.323], [4.882, 10.744, 1.17], [3.388, 0.989, 7.995], [9.378, 2.876, 1.275], [8.775, 0.614, 2.04], [1.184, 4.052, 4.506], [7.031, 6.453, 0.132], [6.697, 0.686, 8.379], [4.874, 2.515, 7.118], [0.944, 6.036, 2.463], [5.088, 7.495, 9.688], [10.872, 7.424, 7.497], [9.254, 9.788, 8.472], [9.297, 1.286, 7.828]], "O": [[3.404, 1.676, 0.641], [6.671, 8.888, 8.552], [1.317, 5.396, 7.084], [9.564, 6.244, 1.252], [9.28, 7.397, 9.763], [2.779, 0.268, 2.393], [5.05, 2.106, 9.877], [9.142, 4.857, 10.128], [1.255, 1.445, 3.818], [7.682, 2.625, 2.999], [3.426, 8.554, 5.648], [5.764, 5.142, 7.025], [1.933, 9.804, 7.25], [7.353, 10.067, 6.35], [8.043, 2.615, 9.792], [6.937, 6.178, 8.776], [5.077, 2.681, 2.867], [9.514, 9.276, 0.897], [9.642, 0.474, 10.284], [6.237, 3.672, 4.956], [2.728, 6.137, 4.945], [2.219, 8.105, 3.329], [9.158, 7.774, 5.694], [0.713, 1.062, 1.519], [5.768, 5.163, 2.266], [4.55, 7.099, 1.041], [4.395, 9.107, 7.958], [2.36, 10.207, 9.795], [0.139, 6.573, 5.19], [2.427, 7.303, 7.842], [4.744, 7.549, 3.755], [10.9, 2.915, 10.347], [1.088, 3.528, 1.746], [0.628, 8.583, 9.764], [6.872, 7.335, 5.19], [0.175, 7.987, 1.986], [6.901, 7.523, 2.497], [7.235, 10.357, 0.202], [3.234, 4.58, 2.719], [7.41, 3.171, 7.284], [6.539, 9.628, 3.93], [6.284, 1.098, 4.721], [4.502, 3.741, 0.505], [2.73, 2.268, 5.88], [10.155, 9.819, 3.133], [0.123, 2.096, 6.185], [2.806, 8.049, 10.675], [8.732, 0.18, 4.448], [7.997, 6.04, 6.762]], "Si": [[1.991, 0.056, 8.385], [10.196, 8.377, 8.842], [1.325, 5.466, 5.461], [1.635, 4.491, 2.878], [6.042, 6.567, 1.506], [5.068, 1.377, 8.429], [8.715, 6.27, 10.737], [6.021, 3.603, 6.557], [7.575, 10.12, 7.961], [4.618, 4.04, 2.096], [7.22, 10.724, 4.91], [6.333, 2.482, 3.881], [3.311, 7.547, 4.431], [8.824, 10.721, 0.526], [7.865, 1.987, 8.29], [6.277, 8.049, 3.888], [9.287, 3.309, 10.533], [1.303, 2.414, 5.129], [3.043, 8.669, 7.196], [0.119, 2.486, 0.993]]}}, "structure_relaxed_by_dft": {"cubic_cell_side_angstrom": 10.921, "positions_angstrom": {"B": [[6.846, 5.788, 7.495], [10.351, 7.256, 6.147], [1.917, 8.925, 10.072], [4.302, 2.479, 0.002], [8.011, 7.078, 5.868], [8.542, 2.061, 2.122], [1.315, 7.393, 2.693], [10.627, 1.458, 7.334], [6.285, 6.692, 9.855], [9.909, 0.25, 8.807], [1.587, 0.916, 2.577], [5.359, 8.514, 8.699], [3.677, 0.518, 1.372], [3.549, 1.96, 6.889], [10.708, 6.533, 1.774], [10.231, 9.093, 1.991], [4.104, 7.601, 10.78], [1.232, 6.696, 7.57], [9.21, 10.835, 3.213], [6.028, 10.556, 0.676]], "N": [[0.427, 0.685, 8.315], [4.852, 10.685, 1.148], [3.384, 0.987, 7.976], [9.373, 2.86, 1.273], [8.756, 0.602, 2.038], [1.182, 4.041, 4.494], [7.025, 6.453, 0.146], [6.683, 0.684, 8.367], [4.864, 2.517, 7.1], [0.949, 6.027, 2.444], [5.083, 7.518, 9.708], [10.865, 7.411, 7.486], [9.243, 9.779, 8.457], [9.28, 1.299, 7.821]], "O": [[3.402, 1.671, 0.649], [6.668, 8.865, 8.534], [1.33, 5.383, 7.081], [9.552, 6.248, 1.244], [9.255, 7.385, 9.736], [2.762, 0.243, 2.381], [5.042, 2.096, 9.866], [9.126, 4.85, 10.108], [1.232, 1.429, 3.806], [7.67, 2.617, 2.995], [3.407, 8.549, 5.64], [5.748, 5.156, 6.992], [1.925, 9.798, 7.252], [7.336, 10.053, 6.344], [8.024, 2.602, 9.797], [6.885, 6.145, 8.784], [5.064, 2.671, 2.869], [9.479, 9.248, 0.9], [9.633, 0.465, 10.273], [6.239, 3.678, 4.948], [2.739, 6.124, 4.932], [2.23, 8.094, 3.312], [9.162, 7.775, 5.673], [0.697, 1.04, 1.509], [5.779, 5.149, 2.282], [4.556, 7.095, 1.067], [4.394, 9.106, 7.948], [2.349, 10.197, 9.794], [0.155, 6.562, 5.178], [2.432, 7.301, 7.844], [4.752, 7.546, 3.76], [10.886, 2.912, 10.323], [1.099, 3.505, 1.735], [0.62, 8.567, 9.767], [6.861, 7.357, 5.209], [0.201, 7.986, 1.95], [6.919, 7.505, 2.517], [7.224, 10.358, 0.187], [3.233, 4.586, 2.709], [7.383, 3.183, 7.299], [6.547, 9.631, 3.913], [6.284, 1.105, 4.728], [4.506, 3.739, 0.509], [2.722, 2.262, 5.856], [10.166, 9.811, 3.12], [0.114, 2.099, 6.17], [2.795, 8.045, 10.693], [8.736, 0.18, 4.45], [7.992, 6.071, 6.784]], "Si": [[1.986, 0.064, 8.383], [10.184, 8.364, 8.826], [1.338, 5.45, 5.458], [1.634, 4.48, 2.864], [6.048, 6.558, 1.525], [5.058, 1.379, 8.414], [8.7, 6.264, 10.722], [6.005, 3.613, 6.546], [7.567, 10.105, 7.955], [4.619, 4.039, 2.1], [7.221, 10.72, 4.908], [6.324, 2.483, 3.877], [3.313, 7.54, 4.422], [8.81, 10.701, 0.523], [7.85, 1.989, 8.289], [6.281, 8.051, 3.892], [9.273, 3.307, 10.526], [1.292, 2.405, 5.11], [3.04, 8.666, 7.191], [0.123, 2.471, 0.979]]}}, "notes_on_the_results": {"known_limit": "Over the 6 cells of amorphous B₅₁Si₄₉ oxynitride with 22% N, 9 of the 119 B atoms have only two neighbours. The learned potential's fast quench often leaves such atoms, so boron's coordination here, and the properties that depend on it, needn't be a real glass's."}, "run_times": ["melt and quench on the learned potential PET-MAD-S 1.6 (with VASP's single points, to correct its pressure), 6 runs (98 to 103 atoms): 6,085 to 7,356 s each on 4 vCPUs (AMD EPYC).", "r²SCAN+rVV10 relaxation in VASP, 6 runs (98 to 103 atoms): 308 to 884 s each on 16 vCPUs (AMD EPYC).", "r²SCAN response to a field in VASP, 4 runs (98 to 100 atoms): 749 to 1,493 s each on 16 vCPUs (AMD EPYC, Intel Xeon).", "r²SCAN+rVV10 force constants in VASP, 4 runs (98 to 100 atoms): 429 to 556 s each on 16 vCPUs (AMD EPYC, Intel Xeon).", "r²SCAN+rVV10 elastic constants in VASP, 6 runs (98 to 103 atoms): 616 to 1,135 s each on 16 vCPUs (AMD EPYC, Intel Xeon).", "HSE06 levels in VASP, 4 runs (98 to 100 atoms): 65 to 125 s each on 16 vCPUs (AMD EPYC, Intel Xeon).", "r²SCAN optical spectrum in VASP, 4 runs (98 to 100 atoms): 358 to 553 s each on 16 vCPUs (AMD EPYC, Intel Xeon)."]}